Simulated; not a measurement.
{"formula": "Ba6AuSe2I3", "space_group": "C2/m", "property": "Mössbauer parameters", "of": {"nucleus": "197Au"}, "method": {"name": "r²SCAN+rVV10", "program": "dft", "known_error": "Those of linear gold(I) were 11 to 38% too small, and those of square-planar gold(III) up to 1.9 mm/s off, most of all where the measured one is near zero. These runs use the DFT code's usual PAW data, as the ground state did."}, "notes": ["The hyperfine field rests on the calculated magnetic order, leaves out its orbital and dipolar parts, which can be as large, and isn't given as a value. It has hardly been tested at this nucleus, and may be several times off.", "Spin–orbit coupling is left out, which can move the gradients at and beside Au and I. In our tests it moved some heavy elements' by next to nothing, and Bi's in Bi₂Se₃ by over half.", "The gradients are those of the magnetic state, whose order, uneven filling of the orbitals or slight distortion can give a site a gradient or an asymmetry that the structure's symmetry forbids.", "The line was fitted to shifts from −1.47 to +2.45 mm/s, so one outside that range may be further off.", "The remaining notes are on the crystal's structure and ground state.", "r²SCAN+rVV10 can give a metal moments that are too large, or that the real one lacks, and can choose the wrong order."], "structure": {"cell": {"a": 8.275, "b": 14.325, "c": 8.555, "beta": 108.8}, "sites": [["Ba", "4i", 0.258, 0, 0.7845], ["Ba", "8j", 0.2362, 0.165, 0.2136], ["Au", "2a", 0, 0, 0], ["Se", "4g", 0, 0.3338, 0], ["I", "2d", 0, 0.5, 0.5], ["I", "4h", 0, 0.1699, 0.5]], "relaxed_in": "r²SCAN+rVV10", "starting_structure": "a calculated one from the Alexandria database"}, "values": {"sites": {"Au": {"isomer_shift_mm_per_s": null, "quadrupole_splitting_mm_per_s": -0.08, "Vzz_1e21_V_per_m2": -0.74, "asymmetry": 0.36, "Vzz_axis": "at 72° to its shortest bond (to Ba)", "contact_hyperfine_field_T": null}}}, "ground_state": {"method": "r²SCAN+rVV10", "program": "dft", "energy_above_hull_meV_per_atom": 16, "magnetic_order": "antiferromagnetic"}, "notes_on_the_results": {"notes": ["The parameters are for atoms at rest. Velocities are for the γ ray of 77.3 keV. The splitting has the sign of eQVzz, for the ground level's tabulated quadrupole moment Q of +547 mb (Stone, IAEA, INDC(NDS)-0833, 2021).", "At Au the isomer shift comes out as +7.80 mm/s.", "At Au, a coarser mesh of k-points changes the quadrupole splitting by 0.01 mm/s.", "At Au the calculation gives a contact hyperfine field of size 157.7 T.", "By Löwdin's projections in the DFT code, Au's d orbitals hold 9.64 electrons, and dxy + dx²−y² − (dxz + dyz)/2 − dz² is −0.01, with z along the axis of Vzz. These counts move charge from anions to cations, so they compare only between sites with like neighbours, and to about 0.03 electron. A positive imbalance makes Vzz more positive, but uneven p orbitals, which aren't counted, often outweigh it.", "The isomer shift is against a source in Pt, from the density at the nucleus by a straight line that is fitted to the measured shifts of 12 sites. It misses those by nearly a fifth of their range, so the shift isn't given as a value."]}, "run_times": {"this_property": ["r²SCAN+rVV10 single point with electric field gradients (24 atoms, 216 k-points, spin-polarised): 8.5 min on 16 vCPUs (Intel Xeon).", "r²SCAN+rVV10 single point with electric field gradients on a coarser k-mesh as a check (24 atoms, 108 k-points, spin-polarised): 4.6 min on 16 vCPUs (Intel Xeon).", "r²SCAN+rVV10 single point (24 atoms, 108 k-points, spin-polarised): 6.2 min on 16 vCPUs (Intel Xeon).", "Together these used 5.2 vCPU-hours."]}}